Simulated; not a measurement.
{"formula": "La2Ni2Ga3Sn", "space_group": "Cmmm", "property": "orbital make-up of the electronic states", "method": {"name": "r²SCAN, with Löwdin's projections of the states", "program": "our DFT code", "known_error": "In our tests on 61 crystals, our DFT code and VASP agreed within 0.05 eV on a centre and 1 point on a share nine times in ten, but another choice of orbitals often changes a share by 10 to 60% of itself, and typically moves a centre by 0.1 eV, or by 0.3 for an early metal's d and 0.7 for a metal's p."}, "notes": ["Our DFT code projects the states on free atoms' orbitals, made orthogonal by Löwdin's method, and our own script averages over energy, so counts and shares are approximate.", "A shell's centre is the mean energy of the middle 80% of its filled states, over all its element's atoms, and its marks are the means around their 10% and 90% points. Its count includes its share of the bonds, so a formally empty shell has one too.", "Energies are from the Fermi level, and states are counted down to −12 eV, or −17 for La 5d, Ga 4s, Ga 4p, Sn 5s and Sn 5p. A shell may have gaps between its marks, so its centre is a mean and needn't be a level. Weight in a distant band can pull a mark far out, and the centre too.", "Densities of states are of both spins, and are converged to about 5%, except beside narrow peaks and in dips. Those at the Fermi level are averaged over about 0.1 eV, so beside a steep edge they take in its tail.", "The rest of the states lies in shells that aren't named, such as most elements' outer s, or in no orbital, as between the atoms. Most metals' empty p shells aren't projected on, so their neighbours' counts and shares take in part of that weight.", "The d shell of La is wide enough to take in part of the neighbours' states, so its weight in the filled states and at the Fermi level can be too high.", "The f shell of La is empty in the free atom, so its count is mixed in from other states, and its weight in the filled states and at the Fermi level depends much on the projection.", "These states are calculated without spin–orbit coupling, which would split Sn 5p."], "values": {"filled_shells": {"La 5d": {"electrons_per_atom": 2.1, "centre_eV": -2.18, "lower_mark_eV": -6.6, "upper_mark_eV": -0.3}, "La 4f": {"electrons_per_atom": 0.2, "centre_eV": -1.47, "lower_mark_eV": -4.5, "upper_mark_eV": -0.2}, "Ni 3d": {"electrons_per_atom": 8.9, "centre_eV": -1.93, "lower_mark_eV": -3.1, "upper_mark_eV": -1.0}, "Ga 4s": {"electrons_per_atom": 1.1, "centre_eV": -6.3, "lower_mark_eV": -8.3, "upper_mark_eV": -3.1}, "Ga 4p": {"electrons_per_atom": 2.2, "centre_eV": -2.32, "lower_mark_eV": -6.8, "upper_mark_eV": -0.4}, "Sn 5s": {"electrons_per_atom": 1.3, "centre_eV": -7.93, "lower_mark_eV": -9.8, "upper_mark_eV": -3.8}, "Sn 5p": {"electrons_per_atom": 2.8, "centre_eV": -3.23, "lower_mark_eV": -7.1, "upper_mark_eV": -0.7}}, "states_at_the_fermi_level_per_eV_per_atom": 0.58, "mean_states_per_eV_per_atom_in_ranges_from_the_fermi_level": {"−1.5 to 0 eV": 0.82, "−0.3 to 0 eV": 0.62, "0 to 0.3 eV": 0.56, "0 to 1.5 eV": 0.43}, "shares_at_the_fermi_level_percent": {"La 5d": 36, "Ga 4p": 29, "Ni 3d": 20, "Sn 5p": 7, "La 4f": 3, "Ga 4s": 1, "the rest": 4}, "states_at_the_fermi_level_per_eV_per_atom_of_its_element": {"La 5d": 0.83, "La 4f": 0.073, "Ni 3d": 0.48, "Ga 4s": 0.022, "Ga 4p": 0.44, "Sn 5s": 0.019, "Sn 5p": 0.31}}, "structure": {"cell": {"a": 4.356, "b": 17.786, "c": 4.27}, "sites": [["La", "4i", 0, 0.3557, 0], ["Ni", "4j", 0, 0.0746, 0.5], ["Ga", "2a", 0, 0, 0], ["Ga", "4j", 0, 0.2099, 0.5], ["Sn", "2c", 0.5, 0, 0.5]], "relaxed_in": "r²SCAN", "starting_structure": "a calculated one, made by putting other elements into a structure from the Materials Project or the Crystallography Open Database and relaxing it with the learned potential PET-OMat"}, "ground_state": {"method": "r²SCAN", "program": "our DFT code", "energy_above_hull_meV_per_atom": 37, "magnetic_order": "none"}, "notes_on_the_results": {"notes": ["Within 1.5 eV of the Fermi level the density of states, per eV and atom and averaged over about 0.1 eV, is highest (1.41) at the lower end of that range. Within 1.5 eV of the Fermi level it is lowest (0.21) at +1.40 eV."]}, "run_times": {"this_property": ["Our DFT code, r²SCAN single point with density of states (8 atoms, 648 k-points, 3,840-point k-mesh for the density of states): 40 s on 16 vCPUs (AMD EPYC)."]}}